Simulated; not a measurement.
{"formula": "Ti3FeCu2Al3", "space_group": "P-62m", "property": "orbital make-up of the electronic states", "method": {"name": "r²SCAN, with Löwdin's projections of the states", "program": "our DFT code", "known_error": "In our tests on 61 crystals, our DFT code and VASP agreed within 0.05 eV on a centre and 1 point on a share nine times in ten, but another choice of orbitals often changes a share by 10 to 60% of itself, and typically moves a centre by 0.1 eV, or by 0.3 for an early metal's d and 0.7 for a metal's p."}, "notes": ["Our DFT code projects the states on free atoms' orbitals, made orthogonal by Löwdin's method, and our own script averages over energy, so counts and shares are approximate.", "A shell's centre is the mean energy of the middle 80% of its filled states, over all its element's atoms, and its marks are the means around their 10% and 90% points. Its count includes its share of the bonds, so a formally empty shell has one too.", "Energies are from the Fermi level, and states are counted down to −12 eV, or −17 for Ti 3d and Al 3p. A shell may have gaps between its marks, so its centre is a mean and needn't be a level. Weight in a distant band can pull a mark far out, and the centre too.", "Densities of states are of both spins, and are converged to about 5%, except beside narrow peaks and in dips. Those at the Fermi level are averaged over about 0.1 eV, so beside a steep edge they take in its tail.", "The rest of the states lies in shells that aren't named, such as most elements' outer s, or in no orbital, as between the atoms. Most metals' empty p shells aren't projected on, so their neighbours' counts and shares take in part of that weight.", "The remaining notes are on the crystal's structure and ground state.", "r²SCAN puts the magnetic metals Cr, Fe and Co too low in energy beside many of their compounds, so one that has been made can seem unstable, most of all where that element is among its competing phases."], "structure": {"cell": {"a": 7.155, "c": 2.923}, "sites": [["Ti", "3f", 0.2635, 0, 0], ["Fe", "1b", 0, 0, 0.5], ["Cu", "2c", "1/3", "2/3", 0], ["Al", "3g", 0.6097, 0, 0.5]], "relaxed_in": "r²SCAN", "starting_structure": "a calculated one from the Alexandria database"}, "values": {"filled_shells": {"Ti 3d": {"electrons_per_atom": 3.0, "centre_eV": -1.86, "lower_mark_eV": -4.3, "upper_mark_eV": -0.2}, "Fe 3d": {"electrons_per_atom": 7.0, "centre_eV": -2.23, "lower_mark_eV": -3.3, "upper_mark_eV": -1.3}, "Cu 3d": {"electrons_per_atom": 9.7, "centre_eV": -3.45, "lower_mark_eV": -4.2, "upper_mark_eV": -2.4}, "Al 3p": {"electrons_per_atom": 2.6, "centre_eV": -3.12, "lower_mark_eV": -6.5, "upper_mark_eV": -0.6}}, "states_at_the_fermi_level_per_eV_per_atom": 0.53, "mean_states_per_eV_per_atom_in_ranges_from_the_fermi_level": {"−1.5 to 0 eV": 0.67, "−0.3 to 0 eV": 0.76, "0 to 0.3 eV": 0.34, "0 to 1.5 eV": 0.73}, "shares_at_the_fermi_level_percent": {"Ti 3d": 60, "Al 3p": 17, "Cu 3d": 7, "Fe 3d": 5, "the rest": 11}, "states_at_the_fermi_level_per_eV_per_atom_of_its_element": {"Ti 3d": 0.96, "Fe 3d": 0.25, "Cu 3d": 0.17, "Al 3p": 0.27}}, "ground_state": {"method": "r²SCAN", "program": "our DFT code", "energy_above_hull_meV_per_atom": 104, "magnetic_order": "none"}, "notes_on_the_results": {"notes": ["Within 1.5 eV of the Fermi level the density of states, per eV and atom and averaged over about 0.1 eV, is highest (1.14) at +0.90 eV. Within 1.5 eV of the Fermi level it is lowest (0.23) at −0.70 eV."]}, "run_times": {"this_property": ["Our DFT code, r²SCAN single point with density of states (9 atoms, 432 k-points, 2,662-point k-mesh for the density of states): 19 s on 16 vCPUs (AMD EPYC)."]}}